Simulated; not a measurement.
{"formula": "Pd6Cu5Ag", "space_group": "Cmmm", "property": "electric field gradients and quadrupole couplings", "method": {"name": "r²SCAN", "program": "our DFT code", "known_error": "In our tests on 74 crystals, 83 quadrupole couplings of various elements lay typically 10% from the measured ones, and within 25% four times in five, though small ones can be far off."}, "notes": ["The gradients are for atoms at rest. Vzz is the tensor's principal value of largest size. A coupling is the size of eQVzz/h, for the isotope's tabulated quadrupole moment Q (Stone, IAEA, INDC(NDS)-0833, 2021). A site's number counts its element's sites in the structure's order."], "caution": "Some of these results are doubtful; see the notes after them.", "structure": {"cell": {"a": 3.911, "b": 11.776, "c": 7.166}, "sites": [["Pd", "4k", 0, 0, 0.2355], ["Pd", "8n", 0, 0.3308, 0.2428], ["Cu", "2b", 0.5, 0, 0], ["Cu", "4i", 0, 0.1672, 0], ["Cu", "4j", 0, 0.1698, 0.5], ["Ag", "2c", 0.5, 0, 0.5]], "relaxed_in": "r²SCAN", "starting_structure": "a calculated one from the Alexandria database"}, "values": {"sites": {"Pd1": {"Vzz_1e21_V_per_m2": 0.91, "asymmetry": 0.64, "isotope": "105Pd", "quadrupole_coupling_size_MHz": 14.5, "highest_NQR_line_MHz": 4.06}, "Pd2": {"Vzz_1e21_V_per_m2": -0.5, "asymmetry": 0.52, "isotope": "105Pd", "quadrupole_coupling_size_MHz": 7.91, "highest_NQR_line_MHz": 2.26}, "Cu1": {"Vzz_1e21_V_per_m2": -0.93, "asymmetry": 0.88, "Vzz_axis": "along c", "isotope": "63Cu", "quadrupole_coupling_size_MHz": 4.92, "highest_NQR_line_MHz": 2.76}, "Cu2": {"Vzz_1e21_V_per_m2": -1.18, "asymmetry": 0.28, "Vzz_axis": "along c", "isotope": "63Cu", "quadrupole_coupling_size_MHz": 6.29, "highest_NQR_line_MHz": 3.18}, "Cu3": {"Vzz_1e21_V_per_m2": -0.94, "asymmetry": 0.19, "Vzz_axis": "along c", "isotope": "63Cu", "quadrupole_coupling_size_MHz": 4.98, "highest_NQR_line_MHz": 2.5}, "Ag": {"Vzz_1e21_V_per_m2": -1.69, "asymmetry": 0.45}}}, "ground_state": {"method": "r²SCAN", "program": "our DFT code", "energy_above_hull_meV_per_atom": 34, "magnetic_order": "none"}, "notes_on_the_results": {"notes": ["By Löwdin's projections, Cu1's d orbitals hold 9.77 electrons, and dxy + dx²−y² − (dxz + dyz)/2 − dz² is 0.00, with z along the axis of Vzz; Cu2's d orbitals hold 9.77 electrons, and dxy + dx²−y² − (dxz + dyz)/2 − dz² is 0.00, with z along the axis of Vzz; Cu3's d orbitals hold 9.79 electrons, and dxy + dx²−y² − (dxz + dyz)/2 − dz² is 0.00, with z along the axis of Vzz. These counts move charge from anions to cations, so they compare only between sites with like neighbours, and to about 0.03 electron. A positive imbalance makes Vzz more positive, but uneven p orbitals, which aren't counted, often outweigh it.", "The gradient at Pd1 and Pd2 is what is left of large parts that cancel. In our repeats of gradients over 0.3 × 10²¹ V/m² that passed our other checks, our DFT code's and VASP's sizes differed by over a quarter at 3 of 36 sites of Pd and 12 of 55 of Pt.", "At Pd1, Pd2 and Ag, a coarser mesh of k-points may change the gradient by up to a quarter, or by 0.04 × 10²¹ V/m² where it is small.", "Where the asymmetry is near 1, Vzz's sign and axis say little."]}, "run_times": {"this_property": ["Our DFT code, r²SCAN single point with electric field gradients (12 atoms, 1,152 k-points): 14 s on 16 vCPUs (AMD EPYC).", "Our DFT code, r²SCAN single point with electric field gradients (12 atoms, 540 k-points): 61 s on 4 vCPUs (Intel Xeon).", "Our DFT code, r²SCAN single point (12 atoms, 540 k-points): 46 s on 4 vCPUs (AMD EPYC).", "Together these used 11 vCPU-minutes."]}}